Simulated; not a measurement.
{"formula": "C20H34N4O8Pd", "space_group": "P-1", "property": "orbital make-up of the electronic states", "method": {"name": "r²SCAN+rVV10, with Löwdin's projections of the states", "program": "our DFT code", "known_error": "In our tests on 61 crystals, our DFT code and VASP agreed within 0.05 eV on a centre and 1 point on a share nine times in ten, but another choice of orbitals often changes a share by 10 to 60% of itself, and typically moves a centre by 0.1 eV, or by 0.3 for an early metal's d and 0.7 for a metal's p."}, "notes": ["Our DFT code projects the states on free atoms' orbitals, made orthogonal by Löwdin's method, and our own script averages over energy, so counts and shares are approximate.", "A shell's centre is the mean energy of the middle 80% of its filled states, over all its element's atoms, and its marks are the means around their 10% and 90% points. Its count includes its share of the bonds, so a formally empty shell has one too.", "What a shell has below the lowest energy that is counted, as in the 2s bands of N, O and F, is left out, so its count can be short.", "Energies are from the valence-band top, and states are counted down to −12 eV. A shell may have gaps between its marks, so its centre is a mean and needn't be a level. Weight in a distant band can pull a mark far out, and the centre too.", "The shares of the highest filled and the lowest empty state are means over any states that are degenerate with them. Those within 0.3 eV can differ, since a flatter band nearby can outweigh that state.", "The rest of the states lies in shells that aren't named, such as most elements' outer s, or in no orbital, as between the atoms. Most metals' empty p shells aren't projected on, so their neighbours' counts and shares take in part of that weight.", "The remaining notes are on the crystal's structure and ground state.", "In a crystal of molecules, the gap in r²SCAN+rVV10 was typically 35 to 45% narrower than by G₀W₀ in our tests."], "values": {"filled_shells": {"N 2p": {"electrons_per_atom": 2.5, "centre_eV": -6.56, "lower_mark_eV": -10.0, "upper_mark_eV": -1.1}, "H 1s": {"electrons_per_atom": 0.7, "centre_eV": -4.89, "lower_mark_eV": -9.6, "upper_mark_eV": -2.0}, "Pd 4d": {"electrons_per_atom": 8.6, "centre_eV": -1.38, "lower_mark_eV": -5.2, "upper_mark_eV": -0.1}, "C 2p": {"electrons_per_atom": 2.9, "centre_eV": -4.75, "lower_mark_eV": -8.8, "upper_mark_eV": -2.1}, "O 2p": {"electrons_per_atom": 4.5, "centre_eV": -3.94, "lower_mark_eV": -8.7, "upper_mark_eV": -1.0}}, "shares_within_0.3_eV_of_the_valence_band_top_percent": {"Pd 4d": 56, "O 2p": 28, "N 2p": 4, "C 2p": 4, "H 1s": 2, "the rest": 7}, "shares_within_0.3_eV_of_the_conduction_band_bottom_percent": {"Pd 4d": 54, "O 2p": 35, "C 2p": 2, "N 2p": 1, "the rest": 8}, "shares_of_the_highest_filled_state_percent": {"Pd 4d": 58, "O 2p": 29, "C 2p": 3, "H 1s": 1, "N 2p": 1, "the rest": 8}, "shares_of_the_lowest_empty_state_percent": {"Pd 4d": 54, "O 2p": 35, "C 2p": 2, "N 2p": 1, "the rest": 8}}, "structure": {"cell": {"a": 7.571, "b": 9.322, "c": 9.696, "alpha": 98.15, "beta": 111.08, "gamma": 113.97}, "sites": [["N", "2i", 0.0236, 0.7038, 0.9028], ["N", "2i", 0.4684, 0.2123, 0.4655], ["H", "2i", 0.0405, 0.1931, 0.6468], ["H", "2i", 0.1403, 0.5895, 0.6173], ["H", "2i", 0.1827, 0.4101, 0.7426], ["H", "2i", 0.1962, 0.7916, 0.616], ["H", "2i", 0.205, 0.0685, 0.4953], ["H", "2i", 0.2067, 0.7109, 0.379], ["H", "2i", 0.2152, 0.0182, 0.7476], ["H", "2i", 0.2034, 0.328, 0.4898], ["H", "2i", 0.2512, 0.2584, 0.9287], ["H", "2i", 0.2553, 0.5488, 0.4191], ["H", "2i", 0.35, 0.7175, 0.216], ["H", "2i", 0.4687, 0.1174, 0.9179], ["H", "2i", 0.4631, 0.4447, 0.6563], ["H", "2i", 0.4948, 0.392, 0.9271], ["H", "2i", 0.4907, 0.31, 0.1905], ["H", "2i", 0.4837, 0.1177, 0.1483], ["H", "2i", 0.4717, 0.9325, 0.3161], ["Pd", "1a", 0, 0, 0], ["C", "2i", 0.2041, 0.3033, 0.7097], ["C", "2i", 0.2583, 0.7044, 0.6157], ["C", "2i", 0.2969, 0.6771, 0.4716], ["C", "2i", 0.3098, 0.3261, 0.6007], ["C", "2i", 0.3357, 0.2788, 0.8565], ["C", "2i", 0.3594, 0.1856, 0.5648], ["C", "2i", 0.373, 0.1338, 0.8128], ["C", "2i", 0.3621, 0.1577, 0.3098], ["C", "2i", 0.4935, 0.1671, 0.7144], ["C", "2i", 0.4829, 0.7808, 0.7576], ["O", "2i", 0.1199, 0.6293, 0.8867], ["O", "2i", 0.1462, 0.8654, 0.9809], ["O", "2i", 0.1751, 0.3617, 0.1481], ["O", "2i", 0.1574, 0.0674, 0.236]], "relaxed_in": "r²SCAN+rVV10", "starting_structure": "a measured one from the Crystallography Open Database"}, "ground_state": {"method": "r²SCAN+rVV10", "program": "our DFT code", "energy_above_hull_meV_per_atom": 258, "magnetic_order": "none"}, "notes_on_the_results": {"notes": ["The remaining notes are on the crystal's structure and ground state.", "Its volume ends 8% smaller than in the measured structure from which it began. The calculation leaves out thermal and zero-point expansion."]}, "run_times": {"this_property": ["Our DFT code, r²SCAN+rVV10 single point with density of states (67 atoms, 36 k-points, 441-point k-mesh for the density of states): 1.9 min on 16 vCPUs (AMD EPYC)."]}}